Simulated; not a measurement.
{"material": "amorphous In₁₃S₆₆Te₂₁", "family": "selector and phase-change alloys", "design": {"base": "S", "second": "Te", "second_percent": 21, "third": "In", "third_percent": 13, "fourth": null, "fourth_percent": 0}, "nominal_atomic_percent": {"In": 13.0, "S": 66.0, "Te": 21.0}, "method": "One cell of this glass. A learned potential (a NEP) made a melt of about 100 atoms at 1400 K. The DFT code then cooled it on r²SCAN+rVV10's own forces, from 1200 to 300 K at 14 K/ps under 0.3 GPa, at Γ, with large-core PAW datasets, a cutoff of 300 eV, a smearing of 0.15 eV, steps of 7 fs and a loose convergence of the electrons. It then relaxed the atoms and the volume at 0 K, with its usual datasets. One cell's values scatter about the glass's. The load was chosen to bring six trial glasses near their measured densities when a learned potential cooled them. So fast a quench leaves more disorder than a real glass has, and the composition may really crystallise or unmix. The DFT code calculated the cells in r²SCAN+rVV10 at Γ, without spin. A cell counts as relaxed if no force is over 0.15 eV/Å. A learned potential proposes how the ions follow a strain or a field, and directions in which it slides are pinned. That can leave one cell's modulus a fifth too high. The moduli are Voigt's averages, an upper bound. Neighbours are counted within 0.4 Å of the sum of their covalent radii but not across four-membered rings, and their means are over the atoms. The mean bond length averages each kind of bond's median. The formation energy is from the elements' crystals, in the same build and at the same cutoff but on their own k-meshes, with no correction. The electrons' responses are plain r²SCAN's. ε∞ and the Born charges are by perturbation theory, on a shifted 2×2×2 mesh. The spectrum is the DFT code's, of independent electrons on a 2×2×2 mesh, with the empty bands raised by HSE06's shift. Tauc's line is fitted where α is 100,000 to 400,000 per cm. The index is at 1550 nm, from that spectrum alone. The index leaves out the defects' absorption, below the Tauc gap or under 0.25 eV in r²SCAN. From that cut up to the foot of the range of Tauc's fit, or to 0.2 eV above the cut if that is higher, ε₂ is capped by a curve of Tauc's form, (1 − cut/E)², which is scaled to meet the spectrum there, so that ε₂ falls to zero with no step. That shape is a choice. The cut, and the share of ε₂ that the cap keeps, are the whole glass's. A nearly gapless cell's index can be a fifth from the others'.", "check_against_measurements": "None of these values has been checked against measurements.", "atoms_in_the_cell": {"In": 12, "S": 65, "Te": 21}, "density_g_per_cm3": 3.652, "youngs_modulus_gpa": null, "mean_coordination": 2.408, "mean_bond_length_angstrom": 2.405, "formation_energy_ev_per_atom": -0.096, "static_dielectric_constant": 12.819, "refractive_index": 2.625, "tauc_gap_ev": 1.36, "bulk_modulus_gpa": null, "shear_modulus_gpa": null, "electronic_dielectric_constant": 7.057, "hse06_gap_between_levels_at_gamma_ev": 1.015, "failures": [], "structure_relaxed_by_dft": {"cubic_cell_side_angstrom": 14.082, "positions_angstrom": {"In": [[6.801, 4.549, 4.236], [3.557, 6.767, 2.116], [8.055, 5.991, 11.986], [7.544, 0.309, 7.69], [10.964, 4.125, 13.049], [6.678, 3.371, 9.735], [9.076, 3.851, 7.298], [3.48, 3.268, 0.713], [3.36, 3.73, 7.547], [12.045, 9.726, 1.54], [0.912, 6.202, 9.569], [5.871, 6.561, 6.743]], "S": [[1.968, 4.939, 1.799], [5.776, 11.33, 12.765], [5.276, 8.59, 8.004], [12.757, 2.233, 8.304], [11.826, 1.957, 12.203], [1.09, 11.397, 8.912], [7.46, 6.863, 4.858], [4.832, 12.943, 9.494], [4.046, 12.935, 7.655], [5.249, 9.533, 1.719], [2.317, 11.525, 11.968], [5.929, 10.716, 4.876], [13.462, 1.584, 13.39], [2.626, 6.067, 7.834], [6.075, 12.378, 3.766], [13.19, 7.894, 9.415], [1.32, 12.965, 5.798], [1.598, 1.475, 3.254], [12.654, 5.609, 0.11], [4.673, 4.663, 5.601], [9.566, 9.795, 4.963], [12.853, 8.791, 3.766], [10.38, 8.34, 0.226], [1.344, 7.105, 12.977], [7.164, 9.111, 1.195], [0.768, 11.698, 1.639], [2.476, 1.121, 1.418], [11.586, 1.313, 6.845], [6.84, 1.461, 1.508], [3.317, 7.823, 4.372], [10.031, 5.093, 11.015], [6.664, 3.858, 12.14], [3.927, 8.535, 0.465], [3.121, 3.571, 12.308], [8.571, 13.085, 5.802], [11.25, 12.317, 12.48], [1.259, 13.245, 12.451], [0.034, 2.748, 3.03], [2.336, 11.099, 2.815], [8.386, 0.101, 1.535], [0.071, 10.189, 0.387], [11.2, 5.118, 7.63], [13.991, 3.423, 7.179], [12.643, 5.434, 3.932], [10.032, 12.274, 8.987], [4.611, 2.249, 9.079], [6.515, 7.856, 11.541], [9.589, 0.72, 0.02], [10.236, 9.157, 10.783], [6.863, 12.569, 9.263], [13.911, 4.435, 10.869], [7.398, 5.364, 8.432], [9.624, 4.243, 1.102], [2.511, 7.186, 11.322], [12.155, 13.48, 6.407], [8.716, 2.019, 9.035], [13.96, 7.212, 3.221], [12.969, 0.275, 0.8], [1.56, 2.24, 6.769], [10.938, 11.179, 4.389], [10.658, 11.611, 2.404], [0.036, 13.171, 9.134], [1.005, 10.476, 10.765], [13.61, 13.574, 4.943], [4.601, 13.681, 4.341]], "Te": [[10.531, 6.321, 3.998], [12.681, 8.709, 7.254], [12.006, 1.542, 2.602], [11.525, 11.193, 10.324], [1.503, 0.487, 10.449], [4.555, 5.466, 11.755], [0.551, 4.726, 13.178], [9.113, 13.445, 12.07], [7.144, 8.92, 9.469], [7.882, 10.97, 6.493], [7.952, 10.964, 13.627], [5.771, 4.941, 1.617], [8.39, 6.27, 0.837], [11.731, 8.032, 12.318], [8.559, 2.555, 4.906], [4.516, 12.666, 0.26], [1.43, 6.684, 5.303], [5.601, 0.967, 13.561], [10.348, 7.164, 6.768], [4.967, 0.872, 6.476], [1.678, 10.691, 5.127]]}}, "notes_on_the_results": {"why_null": "Values of youngs_modulus_gpa, bulk_modulus_gpa and shear_modulus_gpa that aren't known to be sound are left out."}, "run_times": ["melt and quench on a learned NEP in LAMMPS, and an anneal on PET-MAD-S 1.6, of which only 4 hot melts are used here, 6 runs (98 to 102 atoms): 1,458 to 1,749 s each on 4 vCPUs (AMD EPYC).", "r²SCAN+rVV10 dynamics in the DFT code, for one of a quench's four stages, 16 runs (98 to 102 atoms): 299 to 393 s each on one H100.", "r²SCAN+rVV10 relaxation, 4 runs (98 to 102 atoms): 118 to 247 s each on 8 vCPUs (AMD EPYC, Intel Xeon).", "r²SCAN optical spectrum and HSE06 levels in the DFT code, 4 runs (98 to 102 atoms): 72 to 222 s each on 16 vCPUs (AMD EPYC, Intel Xeon).", "r²SCAN+rVV10 elastic constants in the DFT code, with the ions' moves proposed by the learned potential PET-MAD-S 1.6, 4 runs (98 to 102 atoms): 264 to 325 s each on 16 vCPUs (AMD EPYC, Intel Xeon).", "r²SCAN response to a field in the DFT code, 4 runs (98 to 102 atoms): 17 to 20 s each on one H100.", "r²SCAN+rVV10 force constants in the DFT code, along moves proposed by the learned potential PET-MAD-S 1.6, 4 runs (98 to 102 atoms): 143 to 293 s each on 16 vCPUs (Intel Xeon)."]}